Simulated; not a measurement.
{"material": "amorphous SiO₂/largely crystalline HfO₂ with an oxide layer of 50% Sm and 50% V", "family": "dipole layers between amorphous silica and largely crystalline hafnia", "design": {"dopant": "Sm", "codopant": "V", "share": 50}, "added_cations_1e14_per_cm2": {"Sm": 3.63, "V": 3.63}, "method": "Learned potentials made this structure. NEP89 quenched the two films, and PET-MAD relaxed them, and then, with every mass set to 25 u, melted the middle of the stack at 5000 K, held it at 3200 K for 4.5 ps, cooled it to 1400 K in 9 ps and then to 100 K, and relaxed it. r²SCAN in our DFT code at 500 eV (PAW, Γ point, dipole correction) then relaxed it for up to 12 steps, towards 0.12 eV/Å. Atoms tagged 0 stayed where the potentials put them, and those tagged 2 moved as one body. The undoped stacks' and crystalline oxides' values were calculated beforehand in our DFT code, with the same PAW files. A threshold shift is the vacuum step of a blank, which is the same stack with a layer of HfO₂, less this stack's. The learned potential is poor for open 4f shells, so it melted Y in place of Sm, and only the DFT relaxation tells the two apart. There Sm is trivalent, with its 4f electrons held in the core, so their levels are left out of the gap.", "check_against_measurements": "This method missed its check: for six elements, differences between mean shifts were 0.32 V off, where 0.25 was allowed and predicting no change gives 0.44. That supports a large change's direction, and not its size. The other quantities are unchecked. No measured shift was compared for Sm. No measured shift was compared for V.", "limits": "There is no silicon channel, gate metal or fixed charge, and the layer was put at the interface by hand. The potentials have no explicit long-range electrostatics. PET-MAD's energies favour large dipoles more than r²SCAN's do, so it probably exaggerates differences between layers. The slab's free faces can set its gap. The melt's height is fixed by an assumed volume for each oxide, which the added thickness mostly repeats.", "note": "This is one small glass. Its step scatters from glass to glass by 0.6 to 1.2 V, depending on the layer, so only the mean of many is a prediction. A state's shares are as our DFT code divides it among the atoms, and another division would give other shares.", "caution": "Some of these results are doubtful; see the notes after them.", "zero_of_the_shifts": "The blank only adds HfO₂ to HfO₂, which should shift nothing, yet its vacuum step lies 0.26 ± 0.05 V from that of the stack with no layer, for an unknown cause. So the zero of these shifts is unsure by about that much, and those from the blank were mostly more negative than the measured ones. This layer's mean shift is negative from the blank and positive from the stack with no layer, so the calculation doesn't show which way it moves a threshold.", "threshold_shift_of_all_cells_V": {"mean": -0.241, "standard_error": 0.066, "cells": 127, "mean_from_the_stack_with_no_layer": 0.026}, "r2SCAN": {"vacuum_step_hafnia_less_silica_eV": -1.781, "slab_gap_eV": 1.396, "highest_filled_state_shares": {"O": 0.95, "Si": 0.03, "Hf": 0.0, "V": 0.0, "Sm": 0.01}, "lowest_empty_state_shares": {"O": 0.23, "Si": 0.0, "Hf": 0.0, "V": 0.77, "Sm": 0.0}, "threshold_shift_V": -0.605, "largest_force_left_eV_per_angstrom": 0.083, "dopants": {"Sm": {"effective_coordination_number": 5.37, "oxygen_bond_angstrom": 2.323, "share_of_its_oxygens_on_Si": 0.14, "share_of_its_oxygens_on_Hf": 0.62}, "V": {"effective_coordination_number": 4.08, "oxygen_bond_angstrom": 1.73, "share_of_its_oxygens_on_Si": 0.21, "share_of_its_oxygens_on_Hf": 0.36}}, "Si_O_Si_bridges": 44, "oxygens_on_one_Si": 8, "O_O_bonds": 0}, "structure_from_the_learned_potentials": {"cell_angstrom": [10.5, 10.5, 30.0], "elements": "O Si Si Si O O O Si O O O Si Si O Si O Si Si Si O Si O O Si O O O Si Si O O O O O Si O O Si O O Si O O O O Si O O Si O O O O Si O Si O O O Si Si O O Si O O O O O O O O Hf O O Hf O O O O Hf O O Hf Hf O Hf O O O Hf O Hf O O O O O Hf O Hf O O O Hf O O Hf O O Hf Hf O O Hf O O O O Hf Hf O O O O Hf O Hf O O Hf O O O Hf O O O Hf O Hf O O Hf V Sm O O O O O O O Sm Sm O O Sm O O O V V O O O O V", "tags": "111000111110010001101110010110011100010110000011001010110000011100100001212122111212211222111112212121112212111121222211221111222212112222221121111111111111111111111111", "positions_angstrom": [[4.767, 2.563, 12.253], [4.41, 4.032, 11.659], [6.43, 7.333, 9.328], [1.159, 3.825, 6.162], [6.919, 7.622, 6.177], [6.469, 1.469, 6.399], [10.055, 4.17, 10.116], [8.968, 3.565, 11.205], [9.734, 2.753, 12.383], [7.723, 10.397, 11.462], [8.149, 7.785, 18.339], [8.874, 3.632, 6.487], [10.361, 4.846, 8.662], [5.589, 0.566, 13.69], [3.841, 4.795, 5.966], [1.033, 4.197, 7.748], [7.846, 0.888, 7.076], [8.16, 0.916, 10.265], [4.34, 9.459, 10.242], [4.77, 3.497, 5.566], [7.001, 5.836, 11.84], [9.769, 0.936, 10.107], [1.31, 9.014, 13.207], [8.081, 8.376, 7.061], [1.217, 0.791, 8.398], [0.772, 4.328, 13.744], [1.856, 8.238, 7.579], [1.216, 7.714, 14.205], [0.434, 0.014, 9.571], [8.982, 2.022, 6.781], [10.392, 9.069, 9.031], [5.576, 5.062, 12.075], [5.48, 8.346, 10.137], [7.16, 7.174, 12.715], [2.26, 1.358, 7.296], [3.602, 4.779, 7.565], [3.718, 9.927, 8.789], [10.314, 3.046, 13.85], [2.317, 4.683, 5.373], [8.216, 4.775, 11.987], [4.59, 0.988, 12.399], [7.567, 8.204, 8.621], [1.594, 2.268, 6.147], [10.159, 4.002, 5.536], [4.715, 6.122, 5.644], [6.066, 3.047, 6.45], [3.009, 4.469, 12.309], [4.976, 0.259, 11.001], [0.318, 7.854, 8.055], [0.245, 6.421, 8.828], [1.326, 10.338, 10.892], [8.157, 9.908, 6.52], [3.075, 0.49, 12.714], [4.162, 3.597, 8.507], [0.78, 1.728, 14.158], [2.247, 4.945, 13.64], [7.372, 3.883, 5.925], [3.384, 2.216, 8.108], [7.768, 0.681, 8.662], [3.17, 9.232, 7.413], [5.41, 7.195, 6.654], [4.145, 3.945, 10.065], [7.054, 6.218, 10.262], [2.207, 9.756, 12.072], [5.585, 6.609, 8.169], [2.811, 0.039, 6.519], [3.268, 8.8, 11.287], [9.612, 7.793, 6.934], [8.996, 4.578, 7.81], [4.389, 8.449, 6.722], [5.712, 3.369, 8.022], [2.019, 6.537, 13.461], [4.248, 0.069, 24.198], [7.812, 5.696, 16.23], [5.72, 0.07, 22.813], [3.144, 0.149, 20.486], [2.956, 8.827, 24.57], [8.24, 7.068, 22.619], [8.1, 8.934, 15.571], [4.208, 1.791, 20.112], [8.38, 3.349, 20.521], [8.244, 3.569, 22.62], [6.996, 8.835, 20.882], [4.248, 3.57, 24.201], [6.832, 5.322, 23.105], [2.107, 5.684, 17.132], [8.754, 3.991, 16.845], [5.715, 7.071, 22.811], [0.149, 1.819, 24.621], [0.149, 8.821, 24.624], [5.955, 4.984, 19.078], [1.968, 5.27, 20.87], [0.815, 5.306, 19.116], [7.113, 1.828, 20.989], [3.915, 8.094, 17.174], [2.995, 0.071, 22.612], [5.396, 8.818, 24.626], [4.346, 9.169, 19.968], [9.5, 3.569, 24.201], [3.062, 4.514, 14.964], [1.582, 5.324, 23.099], [10.216, 3.844, 19.796], [10.062, 5.314, 17.413], [0.3, 10.418, 16.114], [1.585, 1.822, 23.098], [0.464, 7.073, 22.808], [7.092, 1.582, 15.889], [6.835, 1.82, 23.106], [5.716, 6.895, 19.261], [9.574, 1.636, 20.59], [0.446, 1.75, 19.125], [8.26, 7.283, 20.362], [5.72, 3.571, 22.814], [10.204, 6.782, 19.87], [1.584, 8.822, 23.097], [0.469, 0.072, 22.808], [0.147, 5.321, 24.624], [5.394, 5.321, 24.627], [7.571, 3.796, 18.629], [3.154, 3.411, 20.519], [9.498, 7.07, 24.201], [8.246, 0.064, 22.62], [9.488, 8.924, 20.812], [9.644, 2.233, 17.624], [2.236, 7.333, 19.017], [8.247, 0.069, 20.407], [2.993, 3.572, 22.617], [9.503, 0.068, 24.2], [8.206, 5.322, 24.574], [8.209, 1.822, 24.576], [8.975, 7.248, 16.448], [2.953, 5.326, 24.57], [1.834, 8.905, 21.033], [7.449, 5.31, 20.798], [6.834, 8.82, 23.104], [2.988, 7.08, 22.615], [0.468, 3.572, 22.808], [2.956, 1.823, 24.569], [4.245, 7.072, 24.199], [5.397, 1.82, 24.627], [0.516, 8.799, 19.517], [1.736, 1.885, 20.96], [8.206, 8.82, 24.577], [3.154, 3.742, 16.768], [3.933, 9.037, 15.629], [5.9, 8.918, 18.483], [1.852, 2.078, 16.663], [10.309, 7.336, 14.834], [4.503, 2.314, 15.891], [5.28, 10.157, 16.45], [4.611, 4.83, 20.506], [9.84, 10.394, 18.836], [2.265, 8.056, 15.469], [7.239, 9.161, 13.302], [3.772, 7.059, 20.575], [4.718, 4.41, 17.681], [1.78, 0.081, 19.012], [8.675, 0.265, 16.971], [7.878, 2.52, 10.585], [2.982, 10.496, 15.254], [2.125, 3.543, 18.718], [5.562, 1.111, 15.483], [1.472, 0.894, 15.516], [4.855, 8.509, 14.415], [9.262, 3.262, 15.036], [7.247, 0.088, 18.646], [0.505, 7.95, 17.438], [2.147, 7.353, 17.252]]}, "structure_after_r2SCAN": {"cell_angstrom": [10.5, 10.5, 30.0], "elements": "O Si Si Si O O O Si O O O Si Si O Si O Si Si Si O Si O O Si O O O Si Si O O O O O Si O O Si O O Si O O O O Si O O Si O O O O Si O Si O O O Si Si O O Si O O O O O O O O Hf O O Hf O O O O Hf O O Hf Hf O Hf O O O Hf O Hf O O O O O Hf O Hf O O O Hf O O Hf O O Hf Hf O O Hf O O O O Hf Hf O O O O Hf O Hf O O Hf O O O Hf O O O Hf O Hf O O Hf V Sm O O O O O O O Sm Sm O O Sm O O O V V O O O O V", "tags": "111000111110010001101110010110011100010110000011001010110000011100100001212122111212211222111112212121112212111121222211221111222212112222221121111111111111111111111111", "positions_angstrom": [[4.877, 2.748, 12.156], [4.432, 4.196, 11.599], [6.437, 7.335, 9.321], [1.159, 3.825, 6.162], [6.919, 7.622, 6.177], [6.469, 1.469, 6.399], [10.064, 4.189, 10.118], [8.972, 3.578, 11.182], [9.784, 2.785, 12.349], [7.759, 10.433, 11.406], [8.557, 8.212, 18.21], [8.874, 3.632, 6.487], [10.361, 4.846, 8.662], [5.702, 0.77, 13.5], [3.841, 4.795, 5.966], [1.033, 4.197, 7.748], [7.846, 0.888, 7.076], [8.18, 0.951, 10.227], [4.426, 9.532, 10.208], [4.77, 3.497, 5.566], [7.047, 5.877, 11.832], [9.786, 0.972, 10.082], [1.435, 9.321, 13.185], [8.081, 8.376, 7.061], [1.217, 0.791, 8.398], [0.703, 4.695, 13.47], [1.856, 8.238, 7.579], [1.404, 7.974, 14.087], [0.424, 0.021, 9.544], [8.982, 2.022, 6.781], [10.392, 9.069, 9.031], [5.557, 5.243, 12.059], [5.52, 8.373, 10.144], [7.305, 7.168, 12.736], [2.26, 1.358, 7.296], [3.602, 4.779, 7.565], [3.718, 9.927, 8.789], [10.443, 3.301, 13.714], [2.317, 4.683, 5.373], [8.193, 4.749, 11.988], [4.699, 1.175, 12.222], [7.567, 8.204, 8.621], [1.594, 2.268, 6.147], [10.159, 4.002, 5.536], [4.715, 6.122, 5.644], [6.066, 3.047, 6.45], [3.002, 4.604, 12.188], [5.073, 0.394, 10.85], [0.318, 7.854, 8.055], [0.245, 6.421, 8.828], [1.364, 10.388, 10.823], [8.157, 9.908, 6.52], [3.161, 0.755, 12.523], [4.162, 3.597, 8.507], [1.117, 2.173, 14.045], [2.23, 5.204, 13.455], [7.372, 3.883, 5.925], [3.384, 2.216, 8.108], [7.768, 0.681, 8.662], [3.17, 9.232, 7.413], [5.41, 7.195, 6.654], [4.162, 4.047, 10.025], [7.103, 6.246, 10.256], [2.313, 9.965, 11.994], [5.585, 6.609, 8.169], [2.811, 0.039, 6.519], [3.391, 8.956, 11.33], [9.612, 7.793, 6.934], [8.996, 4.578, 7.81], [4.389, 8.449, 6.722], [5.712, 3.369, 8.022], [2.124, 6.805, 13.256], [4.638, 0.462, 23.997], [7.982, 6.022, 16.271], [6.11, 0.463, 22.612], [3.521, 0.532, 20.28], [3.345, 9.22, 24.37], [8.63, 7.461, 22.418], [8.285, 9.187, 15.516], [4.563, 2.179, 19.875], [8.722, 3.729, 20.339], [8.634, 3.962, 22.419], [7.374, 9.215, 20.685], [4.638, 3.963, 24.0], [7.222, 5.715, 22.904], [2.384, 6.018, 16.983], [9.068, 4.346, 16.727], [6.105, 7.464, 22.61], [0.539, 2.212, 24.42], [0.538, 9.214, 24.423], [6.308, 5.336, 18.727], [2.343, 5.64, 20.661], [1.156, 5.68, 18.956], [7.482, 2.203, 20.803], [4.182, 8.442, 16.996], [3.385, 0.464, 22.412], [5.786, 9.211, 24.426], [4.736, 9.591, 19.734], [9.89, 3.962, 24.001], [2.987, 4.756, 14.805], [1.972, 5.717, 22.898], [10.543, 4.249, 19.622], [10.353, 5.712, 17.232], [0.626, 10.721, 15.846], [1.975, 2.215, 22.897], [0.854, 7.466, 22.608], [7.252, 1.91, 15.614], [7.225, 2.213, 22.906], [6.143, 7.239, 18.974], [9.94, 2.031, 20.399], [0.831, 2.124, 18.947], [8.634, 7.656, 20.209], [6.11, 3.964, 22.613], [10.563, 7.165, 19.69], [1.974, 9.215, 22.896], [0.859, 0.464, 22.607], [0.536, 5.714, 24.423], [5.783, 5.714, 24.426], [7.893, 4.078, 18.438], [3.529, 3.788, 20.317], [9.888, 7.463, 24.0], [8.636, 0.457, 22.42], [9.877, 9.317, 20.641], [10.042, 2.653, 17.47], [2.556, 7.708, 18.83], [8.631, 0.461, 20.213], [3.383, 3.965, 22.416], [9.893, 0.461, 23.999], [8.596, 5.715, 24.374], [8.599, 2.215, 24.375], [9.226, 7.544, 16.384], [3.343, 5.719, 24.369], [2.225, 9.296, 20.829], [7.813, 5.693, 20.579], [7.223, 9.213, 22.903], [3.378, 7.472, 22.414], [0.857, 3.965, 22.608], [3.346, 2.216, 24.369], [4.635, 7.465, 23.998], [5.786, 2.213, 24.426], [0.876, 9.194, 19.336], [2.111, 2.271, 20.762], [8.596, 9.212, 24.376], [3.398, 4.055, 16.584], [4.182, 9.309, 15.443], [6.304, 9.314, 18.193], [2.175, 2.292, 16.581], [10.518, 7.608, 14.754], [4.67, 2.649, 15.6], [5.503, 10.483, 16.207], [5.007, 5.162, 20.188], [10.212, 10.786, 18.64], [2.544, 8.291, 15.279], [7.344, 9.23, 13.268], [4.204, 7.441, 20.359], [5.012, 4.778, 17.37], [2.153, 0.451, 18.817], [8.997, 0.69, 16.714], [7.884, 2.539, 10.569], [3.266, 10.753, 15.012], [2.445, 3.894, 18.525], [5.734, 1.435, 15.217], [1.795, 1.227, 15.326], [5.116, 8.698, 14.267], [9.446, 3.45, 14.955], [7.622, 0.555, 18.466], [0.812, 8.335, 17.254], [2.415, 7.691, 17.082]]}, "notes_on_the_results": {"known_limit": "Where our DFT code holds a lanthanide's 4f shell in the core, it uses pslibrary's PAW files with an added f projector. That projector was set by agreement with VASP, so a repeat in VASP isn't wholly independent. "}, "run_times": ["melt and quench of 2 cells with the learned potential PET-MAD, 64 runs (168 atoms): 2,203 to 5,305 s each on 4 vCPUs (AMD EPYC, Intel Xeon).", "r²SCAN relaxation in our DFT code, 128 runs (168 atoms): 153 to 782 s each on 16 vCPUs (AMD EPYC, Intel Xeon).", "HSE06 single point in our DFT code, 4 runs (168 atoms): 536 to 917 s each on 16 vCPUs (AMD EPYC)."]}